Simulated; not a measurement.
{"formula": "LaY2Ag", "space_group": "P4mm", "property": "electric field gradients and quadrupole couplings", "method": {"name": "r²SCAN", "program": "dft", "known_error": "In our tests on 74 crystals, none a known magnet or with a U, 83 quadrupole couplings lay typically 10% from the measured ones, but small ones can be far off, and in four salts with nearly degenerate d orbitals Fe's Mössbauer splittings were mostly 1.6 to 3 times too large."}, "notes": ["The gradients are for atoms at rest. Vzz is the tensor's principal value of largest size. A coupling is the size of eQVzz/h, for the isotope's tabulated quadrupole moment Q (Stone, IAEA, INDC(NDS)-0833, 2021). A site's number counts its element's sites in the structure's order.", "The gradients are those of the magnetic state, whose order, uneven filling of the orbitals or slight distortion can give a site a gradient or an asymmetry that the structure's symmetry forbids. Where it makes a site's atoms differ, the largest is given. An NQR line leaves out the hyperfine field of that order, which would split it.", "The remaining notes are on the crystal's structure and ground state.", "r²SCAN can give a metal moments that are too large, or that the real one lacks, and can choose the wrong order."], "caution": "Some of these results are doubtful; see the notes after them.", "structure": {"cell": {"a": 3.726, "c": 8.681}, "sites": [["La", "1a", 0, 0, 0], ["Y", "1a", 0, 0, 0.4303], ["Y", "1b", 0.5, 0.5, 0.7059], ["Ag", "1b", 0.5, 0.5, 0.2419]], "relaxed_in": "r²SCAN", "starting_structure": "a calculated one from the Alexandria database"}, "values": {"sites": {"La": {"Vzz_1e21_V_per_m2": -2.46, "asymmetry": 0.0, "Vzz_axis": "along c (towards a neighbouring Y)", "isotope": "139La", "quadrupole_coupling_size_MHz": 12.2, "highest_NQR_line_MHz": 2.62}, "Y1": {"Vzz_1e21_V_per_m2": 3.23, "asymmetry": 0.0}, "Y2": {"Vzz_1e21_V_per_m2": 4.25, "asymmetry": 0.0}, "Ag": {"Vzz_1e21_V_per_m2": -5.89, "asymmetry": 0.0}}}, "ground_state": {"method": "r²SCAN", "program": "dft", "energy_above_hull_meV_per_atom": 42, "magnetic_order": "antiferromagnetic"}, "notes_on_the_results": {"notes": ["At Y1, Y2 and Ag, a coarser mesh of k-points may change the gradient by up to a quarter, or by 0.04 × 10²¹ V/m² where it is small.", "The remaining notes are on the crystal's structure and ground state.", "Against the structure on which the magnetic orders were first compared, the lowest one's relaxation strains the crystal by up to 3.4% and shifts atoms by up to 0.07 Å."]}, "run_times": {"this_property": ["r²SCAN single point with electric field gradients, 2 runs (8 atoms, spin-polarised): 68 s (864 k-points) and 2.0 min (1,734 k-points) on 16 vCPUs (Intel Xeon)."]}}